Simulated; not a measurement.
{"formula": "ZnSnAs2", "space_group": "I-42d", "property": "sound speeds, the Debye temperature, and rough estimates of the thermal conductivity", "method": {"name": "Christoffel's equation for sound, starting from the crystal as relaxed in LAK", "program": "VASP 6.6.1", "run_in": "LAK", "by_quantity": ["Debye temperature, longitudinal speed of sound, transverse speed of sound: LAK, from the elastic constants"], "in_general": "The elastic constants, from strained cells in the ground state's own method, give the speeds and the Debye temperature. Cahill's model gives the conductivity of a glass, and Slack's formula a rough one for the crystal, with no scattering calculated and the anharmonicity guessed from Poisson's ratio. In our test on 51 measured crystals, with r²SCAN's elastic constants, Slack's was typically off by a factor of 2.6, either way. The ground state's own program gives the stresses. Our own scripts fit the elastic constants to them, and apply the published formulas."}, "structure": {"cell": {"a": 5.975, "c": 11.985}, "sites": [["Zn", "4a", 0, 0, 0], ["Sn", "4b", 0, 0, 0.5], ["As", "8d", 0.2288, 0.25, 0.125]], "relaxed_in": "LAK", "starting_structure": "a measured one from the Crystallography Open Database"}, "values": {"longitudinal_sound_speed_of_a_polycrystal_in_km/s": 4.49, "shear_sound_speed_of_a_polycrystal_in_km/s": 2.63, "Debye_mean_of_the_sound_speeds_in_km/s": 2.89, "highest_sound_speed_in_any_direction_in_km/s": 4.78, "lowest_sound_speed_in_any_direction_in_km/s": 2.15, "acoustic_impedance_of_a_polycrystal_in_MRayl": 23.3, "Debye_temperature_from_the_elastic_constants_in_K": 288, "least_lattice_thermal_conductivity_at_300_K_by_Cahill's_model_in_W/(m_K)": 0.57, "lattice_thermal_conductivity_at_300_K_by_Slack's_formula_in_W/(m_K)": 7.7}, "notes_on_the_results": {"notes": ["Sound, from the elastic constants by VASP's LAK: in a polycrystal 4.49 km/s lengthwise and 2.63 in shear, from a bulk modulus of 56.7 GPa, a shear modulus of 35.9 GPa and a density of 5.18 g/cm³. Its acoustic impedance is 23.3 MRayl.", "The three waves' speeds in km/s are 4.12, 2.99 and 2.98 along a; 4.21, 2.99 and 2.99 along c. Over all directions they range from 2.15 to 4.78.", "Debye temperature: 288 K, from a mean speed of 2.89 km/s, which is over the single crystal's directions and weights the slowest waves most.", "Cahill's model gives 0.57 W/(m K) at 300 K for the conductivity that its lattice would have as a glass, which is roughly the least that it could have.", "Slack's formula gives 7.7 W/(m K) at 300 K, for 8 atoms in the primitive cell and a Grüneisen parameter of 1.45, which is only guessed from Poisson's ratio, 0.24. No scattering of phonons was calculated."]}, "run_times": {"this_calculation": ["The learned potential PET-OMat, finite-difference Hessian to precondition DFT's relaxation, 4 runs (8 atoms): 9 to 10 s each on 4 vCPUs, summing to 38 s.", "VASP, LAK relaxation in a fixed cell for the elastic constants, 4 runs (8 atoms, 12×12×12 k-mesh): from 13 min (3 steps) to 1.7 h (7 steps) on 32 vCPUs, summing to 3.7 h.", "Together these used 117 vCPU-hours."]}}